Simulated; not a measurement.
{"formula": "Y7Al2Te2", "space_group": "Imm2", "property": "electric field gradients and quadrupole couplings", "method": {"name": "r²SCAN", "program": "dft", "known_error": "In our tests on 74 crystals, none a known magnet or with a U, 83 quadrupole couplings lay typically 10% from the measured ones, but small ones can be far off, and in four salts with nearly degenerate d orbitals Fe's Mössbauer splittings were mostly 1.6 to 3 times too large."}, "notes": ["The gradients are for atoms at rest. Vzz is the tensor's principal value of largest size. A coupling is the size of eQVzz/h, for the isotope's tabulated quadrupole moment Q (Stone, IAEA, INDC(NDS)-0833, 2021). A site's number counts its element's sites in the structure's order.", "Spin–orbit coupling is left out, which can move the gradients at and beside Te. In our tests it moved some heavy elements' by next to nothing, and Bi's in Bi₂Se₃ by over half.", "The gradients are those of the magnetic state, whose order, uneven filling of the orbitals or slight distortion can give a site a gradient or an asymmetry that the structure's symmetry forbids. Where it makes a site's atoms differ, the largest is given. An NQR line leaves out the hyperfine field of that order, which would split it.", "The remaining notes are on the crystal's structure and ground state.", "r²SCAN can give a metal moments that are too large, or that the real one lacks, and can choose the wrong order."], "structure": {"cell": {"a": 4.357, "b": 15.123, "c": 9.582}, "sites": [["Y", "2a", 0, 0, 0], ["Y", "4d", 0, 0.1298, 0.4005], ["Y", "4d", 0, 0.3192, 0.6159], ["Y", "4d", 0, 0.3547, 0.2394], ["Al", "4d", 0, 0.2313, 0.9201], ["Te", "2a", 0, 0, 0.658], ["Te", "2b", 0, 0.5, 0.7643]], "relaxed_in": "r²SCAN", "starting_structure": "a calculated one from the Alexandria database"}, "values": {"sites": {"Y1": {"Vzz_1e21_V_per_m2": -5.08, "asymmetry": 0.22}, "Y2": {"Vzz_1e21_V_per_m2": -4.0, "asymmetry": 0.02}, "Y3": {"Vzz_1e21_V_per_m2": 5.63, "asymmetry": 0.6}, "Y4": {"Vzz_1e21_V_per_m2": -2.18, "asymmetry": 0.75}, "Al": {"Vzz_1e21_V_per_m2": -1.59, "asymmetry": 0.27, "Vzz_axis": "along a", "isotope": "27Al", "quadrupole_coupling_size_MHz": 5.64, "highest_NQR_line_MHz": 1.67}, "Te1": {"Vzz_1e21_V_per_m2": -3.25, "asymmetry": 0.57}, "Te2": {"Vzz_1e21_V_per_m2": 4.21, "asymmetry": 0.54}}}, "ground_state": {"method": "r²SCAN", "program": "dft", "energy_above_hull_meV_per_atom": 22, "magnetic_order": "antiferromagnetic"}, "notes_on_the_results": {"notes": ["By Löwdin's projections, Al's p orbital along the axis of Vzz holds 0.92 electrons, and the two across it 0.93 each on average. These counts move charge from anions to cations, so they compare only between sites with like neighbours, and to about 0.03 electron. In our tests an imbalance of under 0.2 electron followed the gradient poorly.", "At Y1, Y2, Y3, Y4, Te1 and Te2, a coarser mesh of k-points may change the gradient by up to a quarter, or by 0.04 × 10²¹ V/m² where it is small."]}, "run_times": {"this_property": ["r²SCAN single point with electric field gradients, with its SCF unconverged (22 atoms, 300 k-points, spin-polarised): 15 min on 16 vCPUs (AMD EPYC).", "r²SCAN single point with electric field gradients (22 atoms, 300 k-points, spin-polarised): 19 min on 32 vCPUs (AMD EPYC).", "r²SCAN single point with electric field gradients (22 atoms, 144 k-points, spin-polarised): 33 min on 16 vCPUs (AMD EPYC).", "r²SCAN single point (22 atoms, 144 k-points, spin-polarised): 2.5 min on 32 vCPUs (AMD EPYC).", "Together these used 24 vCPU-hours."]}}